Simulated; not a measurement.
{"material": "amorphous SiO₂/largely crystalline HfO₂ with an oxide layer of 50% Dy and 50% Y", "family": "dipole layers between amorphous silica and largely crystalline hafnia", "design": {"dopant": "Dy", "codopant": "Y", "share": 50}, "added_cations_1e14_per_cm2": {"Dy": 3.63, "Y": 3.63}, "method": "Learned potentials made this structure. NEP89 quenched the two films, and PET-MAD relaxed them, and then, with every mass set to 25 u, melted the middle of the stack at 5000 K, held it at 3200 K for 4.5 ps, cooled it to 1400 K in 9 ps and then to 100 K, and relaxed it. r²SCAN in our DFT code at 500 eV (PAW, Γ point, dipole correction) then relaxed it for up to 12 steps, towards 0.12 eV/Å. Atoms tagged 0 stayed where the potentials put them, and those tagged 2 moved as one body. The undoped stacks' and crystalline oxides' values were calculated beforehand in our DFT code, with the same PAW files. A threshold shift is the vacuum step of a blank, which is the same stack with a layer of HfO₂, less this stack's. The learned potential is poor for open 4f shells, so it melted Y in place of Dy, and only the DFT relaxation tells the two apart. There Dy is trivalent, with its 4f electrons held in the core, so their levels are left out of the gap.", "check_against_measurements": "This method missed its check: for six elements, differences between mean shifts were 0.32 V off, where 0.25 was allowed and predicting no change gives 0.44. That supports a large change's direction, and not its size. The other quantities are unchecked. Measured with Dy alone, in other stacks: about −0.25 V from a 1 nm cap, of which an unknown share reached the interface (Van Elshocht et al., Journal of Vacuum Science and Technology B 27, 209, 2009). Measured with Y alone, in other stacks: −0.14 V for 0.1 nm of its oxide, and −0.22 V for 0.7 nm (Zheng et al., IEEE Transactions on Electron Devices, 2022).", "limits": "There is no silicon channel, gate metal or fixed charge, and the layer was put at the interface by hand. The potentials have no explicit long-range electrostatics. PET-MAD's energies favour large dipoles more than r²SCAN's do, so it probably exaggerates differences between layers. The slab's free faces can set its gap. The melt's height is fixed by an assumed volume for each oxide, which the added thickness mostly repeats.", "note": "This is one small glass. Its step scatters from glass to glass by 0.6 to 1.2 V, depending on the layer, so only the mean of many is a prediction. A state's shares are as our DFT code divides it among the atoms, and another division would give other shares.", "caution": "Some of these results are doubtful; see the notes after them.", "zero_of_the_shifts": "The blank only adds HfO₂ to HfO₂, which should shift nothing, yet its vacuum step lies 0.26 ± 0.05 V from that of the stack with no layer, for an unknown cause. So the zero of these shifts is unsure by about that much, and those from the blank were mostly more negative than the measured ones.", "threshold_shift_of_all_cells_V": {"mean": -0.301, "standard_error": 0.07, "cells": 128, "mean_from_the_stack_with_no_layer": -0.036}, "r2SCAN": {"vacuum_step_hafnia_less_silica_eV": -0.791, "slab_gap_eV": 4.13, "highest_filled_state_shares": {"O": 0.94, "Si": 0.0, "Hf": 0.02, "Y": 0.01, "Dy": 0.02}, "lowest_empty_state_shares": {"O": 0.46, "Si": 0.0, "Hf": 0.53, "Y": 0.0, "Dy": 0.0}, "threshold_shift_V": -0.476, "largest_force_left_eV_per_angstrom": 0.088, "dopants": {"Dy": {"effective_coordination_number": 5.65, "oxygen_bond_angstrom": 2.299, "share_of_its_oxygens_on_Si": 0.4, "share_of_its_oxygens_on_Hf": 0.55}, "Y": {"effective_coordination_number": 5.34, "oxygen_bond_angstrom": 2.28, "share_of_its_oxygens_on_Si": 0.53, "share_of_its_oxygens_on_Hf": 0.53}}, "Si_O_Si_bridges": 41, "oxygens_on_one_Si": 14, "O_O_bonds": 0}, "structure_from_the_learned_potentials": {"cell_angstrom": [10.5, 10.5, 29.0], "elements": "O O Si O O O O O O Si Si O Si Si Si O O O Si O O O Si O O O Si Si O O Si O O O Si O Si O O Si O O O O O Si O Si O Si Si O O Si Si Si O O O O O Si O O O O Si Si O O O O Hf O O Hf Hf O O Hf O O O Hf O O O O O O O O O Hf O O O Hf Hf O O Hf O Hf O O Hf O Hf O Hf O O O Hf O Hf Hf O O O O O Hf Hf O Hf Hf Hf Hf O O O O O O Hf O O O O Hf O O O O Y Dy O O Y Y O O O Dy O Y O Dy O O O Dy", "tags": "01111011100000101111101111100001011011100010001001100011011011101101010121122121111122211211222211222111122221212111122222112112111111221122222211111111111111111111", "positions_angstrom": [[4.499, 5.243, 7.952], [2.165, 2.857, 9.565], [4.514, 7.987, 12.796], [2.865, 8.095, 16.528], [3.412, 7.851, 11.652], [5.368, 9.921, 7.782], [4.16, 5.367, 17.958], [6.966, 9.591, 14.553], [7.693, 2.55, 11.086], [0.792, 3.009, 8.602], [7.914, 2.068, 6.328], [8.447, 5.785, 8.461], [2.76, 0.124, 5.588], [0.438, 2.083, 5.817], [7.897, 6.738, 9.693], [2.792, 8.955, 5.174], [2.555, 3.215, 12.148], [7.845, 8.408, 9.778], [10.195, 6.113, 14.38], [9.111, 6.435, 10.753], [9.01, 0.363, 10.073], [0.823, 3.657, 5.433], [6.411, 10.284, 13.185], [6.095, 1.064, 9.764], [9.519, 8.791, 11.781], [6.154, 3.785, 9.408], [2.389, 8.891, 10.879], [3.788, 9.513, 7.975], [1.086, 4.467, 7.883], [6.609, 2.054, 5.323], [2.963, 7.455, 6.005], [6.294, 6.299, 9.828], [4.731, 3.863, 5.698], [6.19, 1.348, 13.616], [5.22, 5.128, 9.404], [4.02, 1.155, 5.169], [3.207, 3.397, 10.716], [1.093, 7.826, 10.636], [7.428, 10.197, 11.938], [8.201, 5.135, 7.004], [9.337, 1.757, 5.575], [6.716, 5.608, 6.435], [9.994, 2.083, 11.929], [8.079, 3.522, 7.032], [2.84, 0.066, 7.207], [6.01, 0.874, 8.197], [4.731, 2.602, 11.186], [5.057, 2.26, 5.855], [9.622, 5.495, 6.234], [9.195, 1.907, 10.574], [6.19, 2.536, 10.419], [3.342, 8.028, 7.482], [1.396, 0.926, 5.127], [5.08, 5.308, 6.422], [10.265, 7.373, 11.482], [5.907, 5.623, 13.899], [7.493, 1.018, 7.518], [5.13, 9.476, 12.638], [6.573, 4.253, 13.331], [1.676, 6.366, 6.022], [3.919, 4.838, 10.36], [4.062, 8.817, 15.693], [9.915, 2.831, 9.439], [4.261, 6.503, 5.624], [3.221, 9.435, 9.539], [9.407, 4.704, 14.608], [0.707, 5.04, 6.371], [8.426, 9.54, 10.849], [0.707, 1.94, 7.399], [1.942, 10.124, 11.805], [5.08, 1.998, 7.468], [4.197, 10.39, 15.394], [9.064, 4.721, 22.334], [5.39, 10.09, 20.255], [7.492, 7.8, 17.861], [3.813, 2.134, 23.439], [7.313, 2.135, 23.441], [5.636, 4.923, 20.187], [5.562, 6.084, 23.814], [8.105, 2.609, 20.104], [2.144, 10.206, 20.288], [5.478, 7.412, 19.568], [10.371, 2.666, 17.115], [8.969, 9.14, 18.497], [0.309, 8.858, 22.058], [9.065, 3.279, 23.863], [3.812, 8.857, 22.055], [10.426, 0.075, 17.989], [5.465, 8.448, 16.482], [3.816, 6.135, 21.856], [7.075, 5.165, 17.891], [4.465, 5.045, 14.482], [7.307, 8.856, 22.056], [9.057, 9.97, 22.341], [7.31, 6.137, 21.856], [9.058, 0.835, 23.813], [10.022, 2.481, 19.719], [7.276, 6.253, 19.585], [5.56, 9.973, 22.344], [7.317, 3.607, 22.047], [2.062, 3.276, 23.857], [0.504, 0.712, 19.744], [7.429, 2.727, 18.334], [5.518, 3.794, 18.208], [8.977, 7.402, 19.917], [0.313, 6.138, 21.854], [5.565, 4.723, 22.332], [5.561, 0.838, 23.82], [0.309, 7.38, 23.444], [9.19, 10.234, 20.213], [3.811, 7.381, 23.444], [9.008, 9.537, 16.282], [9.056, 8.525, 23.868], [6.781, 6.352, 15.036], [9.881, 0.995, 16.104], [0.076, 7.936, 18.058], [7.521, 8.053, 15.779], [0.311, 2.134, 23.438], [2.06, 6.081, 23.81], [3.815, 3.605, 22.046], [2.061, 0.835, 23.811], [0.308, 0.886, 21.854], [2.223, 7.365, 19.578], [5.7, 9.138, 18.494], [7.307, 7.381, 23.445], [2.89, 2.106, 14.447], [1.177, 3.626, 18.44], [2.06, 9.968, 22.339], [0.372, 6.603, 19.582], [3.779, 6.218, 19.739], [1.998, 4.809, 20.046], [8.575, 4.584, 20.219], [10.176, 1.788, 14.334], [2.127, 1.816, 18.827], [3.818, 0.886, 21.856], [2.06, 8.524, 23.866], [3.859, 0.878, 19.751], [5.58, 6.751, 12.735], [7.308, 0.887, 21.857], [0.313, 3.606, 22.044], [5.558, 8.528, 23.873], [2.064, 4.72, 22.332], [9.061, 6.083, 23.812], [5.563, 3.281, 23.859], [7.193, 10.352, 18.017], [10.406, 5.201, 18.192], [3.042, 5.698, 16.017], [8.463, 2.88, 13.528], [5.024, 2.621, 16.599], [0.068, 6.535, 12.84], [4.516, 2.986, 13.514], [6.289, 0.913, 16.174], [1.175, 0.092, 15.598], [3.924, 7.907, 14.319], [9.327, 7.334, 15.052], [1.382, 1.34, 13.059], [4.273, 0.016, 17.966], [0.686, 8.46, 16.09], [4.994, 2.459, 19.556], [8.758, 4.113, 16.832], [1.081, 6.275, 15.226], [2.309, 3.807, 16.879], [8.047, 2.179, 15.693], [2.893, 1.447, 16.438]]}, "structure_after_r2SCAN": {"cell_angstrom": [10.5, 10.5, 29.0], "elements": "O O Si O O O O O O Si Si O Si Si Si O O O Si O O O Si O O O Si Si O O Si O O O Si O Si O O Si O O O O O Si O Si O Si Si O O Si Si Si O O O O O Si O O O O Si Si O O O O Hf O O Hf Hf O O Hf O O O Hf O O O O O O O O O Hf O O O Hf Hf O O Hf O Hf O O Hf O Hf O Hf O O O Hf O Hf Hf O O O O O Hf Hf O Hf Hf Hf Hf O O O O O O Hf O O O O Hf O O O O Y Dy O O Y Y O O O Dy O Y O Dy O O O Dy", "tags": "01111011100000101111101111100001011011100010001001100011011011101101010121122121111122211211222211222111122221212111122222112112111111221122222211111111111111111111", "positions_angstrom": [[4.499, 5.243, 7.952], [2.151, 2.855, 9.575], [4.527, 7.869, 12.708], [2.83, 7.962, 16.417], [3.397, 7.782, 11.587], [5.368, 9.921, 7.782], [4.164, 5.302, 17.861], [6.95, 9.436, 14.511], [7.687, 2.512, 11.089], [0.792, 3.009, 8.602], [7.914, 2.068, 6.328], [8.447, 5.785, 8.461], [2.76, 0.124, 5.588], [0.438, 2.083, 5.817], [7.894, 6.746, 9.683], [2.792, 8.955, 5.174], [2.547, 3.164, 12.159], [7.9, 8.424, 9.765], [10.17, 5.919, 14.344], [9.077, 6.409, 10.758], [9.112, 0.38, 10.151], [0.823, 3.657, 5.433], [6.428, 10.161, 13.154], [6.088, 1.067, 9.76], [9.54, 8.74, 11.806], [6.156, 3.788, 9.431], [2.37, 8.832, 10.846], [3.788, 9.513, 7.975], [1.086, 4.467, 7.883], [6.609, 2.054, 5.323], [2.963, 7.455, 6.005], [6.289, 6.318, 9.797], [4.731, 3.863, 5.698], [6.183, 1.214, 13.614], [5.213, 5.13, 9.411], [4.02, 1.155, 5.169], [3.204, 3.386, 10.737], [1.072, 7.762, 10.616], [7.473, 10.183, 11.928], [8.201, 5.135, 7.004], [9.337, 1.757, 5.575], [6.716, 5.608, 6.435], [10.028, 2.278, 11.91], [8.079, 3.522, 7.032], [2.84, 0.066, 7.207], [6.01, 0.874, 8.197], [4.72, 2.579, 11.194], [5.057, 2.26, 5.855], [9.622, 5.495, 6.234], [9.218, 1.96, 10.585], [6.179, 2.534, 10.434], [3.342, 8.028, 7.482], [1.396, 0.926, 5.127], [5.08, 5.308, 6.422], [10.256, 7.308, 11.484], [5.86, 5.478, 13.802], [7.493, 1.018, 7.518], [5.189, 9.338, 12.538], [6.524, 4.099, 13.262], [1.676, 6.366, 6.022], [3.917, 4.823, 10.364], [4.037, 8.697, 15.608], [9.888, 2.84, 9.394], [4.261, 6.503, 5.624], [3.208, 9.418, 9.527], [9.426, 4.473, 14.536], [0.707, 5.04, 6.371], [8.49, 9.532, 10.861], [0.707, 1.94, 7.399], [1.913, 10.06, 11.771], [5.08, 1.998, 7.468], [4.171, 10.275, 15.316], [9.016, 4.605, 22.276], [5.35, 10.002, 20.184], [7.429, 7.618, 17.826], [3.764, 2.018, 23.381], [7.264, 2.019, 23.383], [5.603, 4.76, 20.112], [5.513, 5.968, 23.756], [8.085, 2.493, 20.081], [2.072, 10.065, 20.231], [5.431, 7.277, 19.534], [10.41, 2.498, 16.946], [8.928, 8.943, 18.468], [0.26, 8.742, 22.0], [9.017, 3.163, 23.805], [3.764, 8.741, 21.997], [10.325, -0.103, 17.951], [5.42, 8.318, 16.425], [3.768, 6.019, 21.798], [7.063, 4.989, 17.813], [4.414, 4.918, 14.386], [7.258, 8.74, 21.998], [9.009, 9.854, 22.283], [7.262, 6.021, 21.798], [9.01, 0.719, 23.756], [9.975, 2.351, 19.596], [7.226, 6.091, 19.505], [5.512, 9.858, 22.286], [7.269, 3.491, 21.99], [2.013, 3.161, 23.799], [0.423, 0.568, 19.678], [7.273, 2.541, 18.384], [5.43, 3.666, 18.073], [8.94, 7.232, 19.857], [0.264, 6.022, 21.796], [5.517, 4.607, 22.274], [5.513, 0.722, 23.762], [0.261, 7.264, 23.386], [9.126, 10.079, 20.165], [3.763, 7.265, 23.386], [8.985, 9.314, 16.235], [9.008, 8.409, 23.81], [6.714, 6.222, 14.944], [9.82, 0.778, 16.044], [0.05, 7.76, 18.014], [7.477, 7.883, 15.748], [0.262, 2.018, 23.38], [2.012, 5.966, 23.752], [3.766, 3.49, 21.988], [2.012, 0.719, 23.753], [0.26, 0.77, 21.797], [2.186, 7.193, 19.512], [5.64, 9.001, 18.445], [7.259, 7.265, 23.387], [2.729, 1.98, 14.416], [1.164, 3.46, 18.362], [2.012, 9.853, 22.281], [0.335, 6.412, 19.521], [3.75, 6.068, 19.677], [1.945, 4.654, 19.972], [8.556, 4.458, 20.162], [9.874, 1.138, 14.103], [2.006, 1.606, 18.718], [3.77, 0.77, 21.799], [2.012, 8.408, 23.809], [3.754, 0.712, 19.682], [5.549, 6.6, 12.626], [7.26, 0.771, 21.8], [0.264, 3.491, 21.986], [5.509, 8.412, 23.815], [2.016, 4.605, 22.274], [9.013, 5.968, 23.754], [5.515, 3.165, 23.801], [7.152, 10.16, 17.923], [10.37, 5.019, 18.112], [3.031, 5.572, 15.943], [8.374, 2.681, 13.51], [5.018, 2.524, 16.408], [0.035, 6.439, 12.826], [4.442, 2.814, 13.57], [6.252, 0.769, 16.119], [1.155, -0.061, 15.645], [3.942, 7.802, 14.228], [9.271, 7.075, 15.077], [1.27, 1.247, 12.99], [4.22, -0.13, 17.894], [0.643, 8.289, 16.043], [4.58, 2.432, 19.324], [8.758, 3.947, 16.774], [1.059, 6.089, 15.178], [2.359, 3.669, 16.863], [8.034, 2.057, 15.705], [2.822, 1.285, 16.404]]}, "notes_on_the_results": {"known_limit": "Where our DFT code holds a lanthanide's 4f shell in the core, it uses pslibrary's PAW files with an added f projector. That projector was set by agreement with VASP, so a repeat in VASP isn't wholly independent. "}, "run_times": ["melt and quench of 2 cells with the learned potential PET-MAD, 64 runs (164 atoms): 2,441 to 5,552 s each on 4 vCPUs (AMD EPYC, Intel Xeon).", "r²SCAN relaxation in our DFT code, 128 runs (164 atoms): 108 to 2,228 s each on 16 vCPUs (AMD EPYC, Intel Xeon).", "HSE06 single point in our DFT code, 4 runs (164 atoms): 458 to 1,429 s each on 16 vCPUs (AMD EPYC, Intel Xeon)."]}